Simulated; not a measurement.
{"formula": "Zr2FeCu", "space_group": "P4/mmm", "property": "magnetic ground state among collinear orders", "method": {"name": "r²SCAN", "program": "dft", "known_error": "On metals of V to Ni other than oxides and halides in our tests, it told rightly whether a magnet has a net moment or is an antiferromagnet in 82 of 96, made strong magnets' net moments 14% too large on average, and gave moments to 13 of 22 that have no magnetic order. Its competing phases and elements may have used any of our builds. Put on one zero, their energies agreed within 0.13 meV per atom in nine of ten, but about one magnetic run in fifty ended in another state."}, "notes": ["The moments are spins alone, and a site's is that within a sphere whose radius is about 0.4 of its atom's shortest bond.", "r²SCAN puts the magnetic metals Cr, Fe and Co too low in energy beside many of their compounds, so one that has been made can seem unstable, most of all where that element is among its competing phases.", "Plain r²SCAN's moments in the antiferromagnetic metals that we tested were about right where the measured ones are large, but 1 to 2 μB too high where those are about 2 μB or less. Plain r²SCAN also gives moments, small or large, to many metals that have no magnetic order."], "caution": "Some of these results are doubtful; see the notes after them.", "values": {"magnetic_order": "antiferromagnetic", "kind_of_order_is_decided_in_this_method": true, "net_moment_μB_per_formula_unit": 0.0, "site_moments_μB": {"Zr": [0.35, -0.35], "Fe": [1.92, -1.92]}, "list_of_orders": [{"order": "the ground state's order (spins opposed in none of the Fe–Fe pairs at 3.26 Å and all at 6.40 Å)", "energy_meV_per_magnetic_atom": -2.8}, {"order": "spins opposed in none of the Fe–Fe pairs at 3.26 Å and half at 6.40 Å", "energy_meV_per_magnetic_atom": -2.3}, {"order": "parallel spins", "energy_meV_per_magnetic_atom": 0}, {"order": "spins opposed in 1/4 of the Fe–Fe pairs at 3.26 Å and all at 6.40 Å", "energy_meV_per_magnetic_atom": 102}, {"order": "spins opposed in all of the Fe–Fe pairs at 3.26 Å and none at 6.40 Å (1.5 μB on Fe)", "energy_meV_per_magnetic_atom": 214}]}, "structure": {"cell": {"a": 3.247, "c": 6.443}, "sites": [["Zr", "2g", 0, 0, 0.2418], ["Fe", "1c", 0.5, 0.5, 0], ["Cu", "1d", 0.5, 0.5, 0.5]], "relaxed_in": "r²SCAN", "starting_structure": "a calculated one from the Alexandria database"}, "ground_state": {"method": "r²SCAN", "program": "dft", "energy_above_hull_meV_per_atom": 72}, "notes_on_the_results": {"notes": ["By their coarse meshes of k-points, the list's energies can be several meV off.", "Spins are parallel out to 4.59 Å, and opposed in all of the Fe–Fe pairs at 6.44 Å and in none at 6.49 Å. The spins form alternating (001) layers, 6.4 Å apart.", "This is the lowest state found from 14 collinear starts. The list's distances and energies, per Fe, are from rougher runs with fewer k-points, on the structure relaxed from parallel spins. With the two compared states relaxed and with the full k-points, this state lies 6.4 meV per Fe below parallel spins. The list leaves out further states, from +135 up."]}}